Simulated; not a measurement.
{"formula": "In4GeS4", "space_group": "Pa-3", "property": "spin–orbit splittings at the band edges", "method": {"name": "r²SCAN with spin–orbit coupling", "program": "dft", "known_error": "In our tests on 11 semiconductors with no atom heavier than tellurium, r²SCAN's split-off energies were typically 5% under the measured ones (in Carrier and Wei, arXiv:cond-mat/0403409), while its gaps are usually too narrow, and its spin splittings have had only one test against measurement (Sakano et al., arXiv:1205.3005)."}, "notes": ["The bands, and so the gap, were made self-consistent with spin–orbit coupling, with no atom moved.", "The crystal has an inversion, which with time reversal keeps every level twofold, so no band's spins are split.", "The remaining notes are on the crystal's structure and ground state.", "The gap in r²SCAN is typically 20 to 30% too narrow, by our tests."], "structure": {"cell": {"a": 12.304}, "sites": [["In", "8c", 0.2237, 0.2237, 0.2237], ["In", "24d", 0.0355, 0.5603, 0.7256], ["Ge", "8c", 0.1009, 0.1009, 0.1009], ["S", "8c", 0.4234, 0.4234, 0.4234], ["S", "24d", 0.0771, 0.7464, 0.1691]], "relaxed_in": "r²SCAN", "starting_structure": "a measured one from the Crystallography Open Database"}, "values": {"r²SCAN_gap_without_the_coupling_eV": 1.62, "r²SCAN_gap_with_the_coupling_eV": 1.58, "valence_top_at": "Γ", "conduction_bottom_at": "Γ", "valence_split_off_energy_eV": 0.11, "valence_spin_splitting_meV": 0, "valence_spin_splitting_coefficient_α_eV_Å": 0, "conduction_spin_splitting_meV": 0, "conduction_spin_splitting_coefficient_α_eV_Å": 0}, "ground_state": {"method": "r²SCAN", "program": "dft", "energy_above_hull_meV_per_atom": 0, "magnetic_order": "none"}, "notes_on_the_results": {"notes": ["Without the coupling, the valence edge at Γ is a threefold level. With it, the edge there is fourfold, counting spins, and a twofold level lies 114 meV lower, which is the split-off energy.", "Without the coupling, the conduction edge isn't a threefold level that lies clear of the other bands, so it gets no split-off energy."]}, "run_times": {"this_property": ["r²SCAN+SOC single point with band energies (72 atoms, 2×2×2 k-mesh, with a search for the band edges over many further k-points): 2.4 min on 16 vCPUs (AMD EPYC)."]}}